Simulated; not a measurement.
{"formula": "Bi6SeO12", "space_group": "R-3", "property": "point defect", "of": {"defect": "S on O's site", "site": ["O", "18f", 0.0363, 0.161, 0.8894]}, "method": {"name": "r²SCAN supercell at one k-point, searched from several starting structures in PBEsol, corrected for its size, and set against HSE06's band edges", "program": "VASP 6.6.1, with our DFT code for the band edges and the permittivity, and pydefect 0.10.1 for the correction", "known_error": "This sort of defect wasn't checked systematically, but donors' levels deeper than 0.1 eV were 0.4 eV from measured ones on average, and anion vacancies' 0.6 eV; formation energies were 0.5 eV off for Schottky and Frenkel pairs, nearly all in halides, and a like calculation of neutral oxygen vacancies was 0.8 eV off."}, "notes": ["The band edges are HSE06's, by our DFT code, 3.0 eV apart. Aligned by the mean electrostatic potential, HSE06's valence-band top lies 0.47 eV below r²SCAN's, and its conduction-band bottom 0.30 eV above r²SCAN's, whose gap is 2.25 eV with the supercell's settings. These values leave out spin–orbit coupling, which narrows the ground state's gap by 0.13 eV. Unless it is said below, a deep level stays put while those edges move, so its depth changes by that edge's shift.", "The remaining notes are on the crystal's structure and ground state.", "With spin–orbit coupling a gap in r²SCAN is usually too narrow, so it needn't be nearer the real one than the gap without."], "caution": "Some of these results are doubtful; see the notes after them.", "values": {"stable_charges": null, "transition_levels": null, "formation_energy_with_fermi_level_at_valence_band_top_eV": null, "formation_energy_with_fermi_level_in_mid_gap_eV": null}, "structure": {"cell": {"a": 10.412, "c": 9.186}, "sites": [["Bi", "18f", 0.0471, 0.2372, 0.6597], ["Se", "3a", 0, 0, 0], ["O", "18f", 0.0363, 0.161, 0.8894], ["O", "18f", 0.0399, 0.203, 0.3922]], "relaxed_in": "r²SCAN", "starting_structure": "a calculated one from the Alexandria database"}, "ground_state": {"method": "r²SCAN", "program": "our DFT code", "energy_above_hull_meV_per_atom": 103, "magnetic_order": "none"}, "notes_on_the_results": {"notes": ["Charges from +4 to −2 were calculated, in a supercell of 76 atoms whose images lie 10.4 Å apart. There, at one mean-value k-point, away from Γ, VASP relaxed 25 defect structures with PBEsol, and then, with r²SCAN, the best at each charge that the defect held. A relaxation stops, often at its first step in the second functional, once it is predicted to gain under 4 meV more in the first or 8 meV in the second, and that gain is counted. One that runs out of steps may have up to 50 meV left. The size correction (after Kumagai and Oba) uses a static permittivity of 25 to 46 by axis. Of two sites it is on the one that is lowest at a charge of 0, by 0.87 eV in PBEsol. Its other charges were started only there, and on another site its levels may differ.", "The defect's levels aren't settled, since at a charge of +3, −1 and −2 the whole cell rearranged. Started from the same rearrangement, the perfect supercell gains nothing that matters in PBEsol, so the rearrangement is the defect's own, and reaches too far for this cell.", "The study goes on without counting those runs of the defect, so none of the numbers below is settled. That leaves no calculated state at a charge of +3, −1 and −2, though one there may be stable. It may lie far lower, so any formation energy below may be far too high, and any charge beyond those that were calculated is a guess. As the Fermi level rises through the gap, the defect's charge goes from +4 to 0. (+4/0) isn't settled: at a charge of +3, a state that holds its electron may be missing. Whatever that state's energy, the charges +4 and +2 cross 2.23 eV above the valence-band top and 0.80 eV below the conduction-band bottom. The charge of 0 may not be stable at all, since the state at a charge of +3 may lie lower.", "At a charge of 0, it has 1 O at 1.65 Å, where O had 1 Se at 1.83 Å and 1 Bi at 2.24 Å (of which 1 Bi is now 3.29 Å away and 1 Se is now 2.69 Å away), and lies 1.3 Å off the site, and 2 O atoms have moved 0.7 to 0.9 Å off their sites. At a charge of +4, it has 3 O at 1.52 to 1.55 Å, where O had 1 Se at 1.83 Å and 1 Bi at 2.24 Å (of which 1 Bi is now 3.30 Å away and 1 Se is now 2.86 Å away), and lies 1.6 Å off the site, and one O atom has moved 1.5 Å towards the defect's site.", "Formation energy, not settled: 6.04 eV with the Fermi level in mid-gap (−0.02 eV at the valence-band top and 6.76 eV at the conduction-band bottom), with chemical potentials, counted from the elements at 0 K, of −5.12 eV for S and −0.62 eV for O, in equilibrium with solid Bi₁₀O₁₂(SeO₄)₃ (structure by analogy), solid Bi₁₄O₂₀(SeO₄) (structure by analogy), solid Bi₁₄O₂₀(SO₄) from the Materials Project and solid Bi₂O₂(SeO₃) from the Materials Project. By these energies the crystal can't form from O₂ at 1000 K and 1 bar (−1.10 eV for O), so, of the growths that its competing phases allow, the one that needs the least of that gas is taken, whether or not it is the best. Where the energy is below zero, the defect would form until it had moved the Fermi level. These energies put the crystal 103 meV per atom above its competing phases of other formulas, so it is taken as level with them, which narrows the chemical potentials' range or fixes them.", "These further numbers aren't settled. States at a charge of +3, −1 and −2 aren't counted, since the whole cell rearranged. If they are counted, then by r²SCAN's own states, at +4, +3, +2, +1, 0, −1 and −2, without the trapped one, (+4/−2) lies 1.47 eV above the valence-band top, the metastable (+4/+3) lies 1.28 eV below the conduction-band bottom, the uncounted state at a charge of +3 misses being stable by 0.28 eV and the uncounted state at a charge of −1 misses being stable by 0.37 eV. A carrier in a wide orbital is counted from its band edge there, and moves with it from r²SCAN to HSE06. The energy of so spread a hole depends on the cell. At its one k-point, the perfect crystal's highest filled level lies 0.07 eV below the valence-band top. The formation energy in mid-gap is then 5.80 eV, under the conditions of growth that favour the defect most. The distortion that traps the hole costs 0.59 eV, so that its light would peak at 1.40 eV.", "No charge more positive than +4 was calculated, though it may reach one, so a level may be missing, and the formation energy too high. An electron that might trap itself beside it wasn't sought. Only the nearest neighbours are listed, so longer bonds may be left out.", "The remaining notes are on the crystal's structure and ground state.", "Without spin–orbit coupling, a wide gap in r²SCAN of an oxide of Bi is typically within about 10% of the measured edge of absorption."]}, "run_times": {"this_property": ["Our DFT code, r²SCAN single point, 2 runs (19 atoms): 24 s (54 k-points) and 31 s (144 k-points) on 4 vCPUs.", "Our DFT code, HSE06 single point with band energies (19 atoms, 54 k-points, bands at 2 k-points): 99 s on 16 vCPUs (AMD EPYC).", "Our DFT code, r²SCAN single point with band energies (19 atoms, 80 k-points, bands at 4 k-points): 16 s on 4 vCPUs (Intel Xeon 6975P-C).", "Our DFT code, r²SCAN DFPT Γ-point phonons, permittivity and Born charges with their ground state (19 atoms, 4×4×4 k-mesh, further k-points of its own for the field's response): 3.6 min on 4 vCPUs (Intel Xeon 6975P-C).", "pydefect, finite-size charge corrections, 31 runs: 2 to 6 s each on 4 vCPUs, summing to 85 s.", "Its runs, timed or not, include those on the perfect crystal, and any on an element, but not those behind its hull of competing phases."]}}